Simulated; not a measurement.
{"formula": "V2WAl", "space_group": "Ama2", "property": "relaxed structure and formation energy", "method": {"name": "r²SCAN", "program": "dft", "known_error": "On magnetic metals in our tests, it missed measured formation enthalpies by 0.08 eV per atom and volumes by 2% on average. Its competing phases and elements may have used any of our builds. Put on one zero, their energies agreed within 0.13 meV per atom in nine of ten, but about one magnetic run in fifty ended in another state."}, "notes": ["A learned potential took the relaxation's first steps, and DFT finished it. No distortion of lower symmetry was looked for, except any that an order of spins or orbitals brings, so the crystal may be unstable against one.", "In our tests the cohesive energies of 22 transition metals missed by 0.4 eV per atom on average, and a compound carries its elements' errors in proportion.", "The states at the Fermi level are averaged over about 0.1 eV.", "A label such as V1 counts that element's sites, in the structure's order.", "The formation energy is relative to bcc V, bcc W and fcc Al."], "caution": "Some of these results are doubtful; see the notes after them.", "structure": {"cell": {"a": 4.807, "b": 6.825, "c": 6.95}, "sites": [["V", "4a", 0, 0, 0], ["V", "4b", 0.25, 0.1327, 0.3894], ["W", "4b", 0.25, 0.374, 0.1315], ["Al", "4b", 0.25, 0.257, 0.7573]], "relaxed_in": "r²SCAN", "before_relaxation": {"source": "a calculated one from the Open Quantum Materials Database", "space_group": "Ama2", "cell": {"a": 4.816, "b": 6.802, "c": 7.031}, "sites": [["V", "4a", 0, 0, 0], ["V", "4b", 0.25, 0.1374, 0.396], ["W", "4b", 0.25, 0.3723, 0.1329], ["Al", "4b", 0.25, 0.2601, 0.7598]]}}, "values": {"formation_energy_eV_per_atom": -0.17, "energy_above_hull_meV_per_atom": 71, "cohesive_energy_eV_per_atom": 5.4, "band_gap_eV": 0.0, "states_at_fermi_level_per_eV_per_atom": 0.91, "unenhanced_sommerfeld_coefficient_mJ_per_K2_per_mol_of_atoms": 2.16, "density_g_per_cm3": 9.11, "volume_Å3_per_atom": 14.25, "magnetic_order": "ferromagnetic", "kind_of_order_is_decided_in_this_method": true, "net_moment_μB_per_formula_unit": 0.9, "formation_energy_with_spin_orbit_eV_per_atom": -0.162, "band_gap_with_spin_orbit_eV": 0.0, "states_at_fermi_level_with_spin_orbit_per_eV_per_atom": 0.95, "dimensions_of_bonding": 3, "is_polar": true, "nearest_neighbours_Å": {"V–V": 2.4, "V–W": 2.43, "V–Al": 2.68}, "neighbours": {"V1": "6 V (2 at 2.40, 2 at 2.88 and 2 at 3.10 Å, the nearest two 180° apart), 4 Al (2 at 2.71 and 2 at 2.72 Å) and 4 W (2 at 2.96 and 2 at 2.97 Å)", "V2": "4 W (1 at 2.43, 1 at 2.44 and 2 at 2.93 Å), 4 Al (2 at 2.68, 1 at 2.69 and 1 at 2.72 Å) and 6 V (2 at 2.88, 2 at 3.01 and 2 at 3.10 Å)", "W": "8 V (2 at 2.43 to 2.44 and 6 at 2.93 to 2.97 Å), 4 Al (2 at 2.71, 1 at 2.72 and 1 at 2.76 Å) and 2 W at 2.96 Å", "Al": "8 V at 2.68 to 2.72 Å and 4 W (2 at 2.71, 1 at 2.72 and 1 at 2.76 Å) [icosahedron]"}, "lowest_mixture_of_other_formulas": [{"formula": "VAl", "space_group": "P2_1/m", "share_of_atoms": 0.333, "formation_energy_eV_per_atom": -0.351, "structure_is_from": "OQMD"}, {"formula": "V3Al", "space_group": "Fm-3m", "share_of_atoms": 0.333, "formation_energy_eV_per_atom": -0.278, "structure_is_from": "our own calculations"}, {"formula": "VW3", "space_group": "Fm-3m", "share_of_atoms": 0.333, "formation_energy_eV_per_atom": -0.092, "structure_is_from": "the Materials Project"}], "energy_above_that_mixture_meV_per_atom": 71}, "notes_on_the_results": {"notes": ["The values with spin–orbit coupling rest on a further run, with no atom moved and the spins started along c. All the others leave it out. The coupling's change in the states at the Fermi level is only rough, above all near a band's edge, since its tetrahedra aren't corrected for the bands' curvature.", "The hull is built from a list of measured and predicted phases of these elements, in the same method. Most of those were relaxed by a learned potential and then loosely by DFT, which in a few left the potential's cell as it was. Where a further search of such a phase's structure and magnetic order ended lower and lowers the hull, that result counts.", "Another structure of this formula, one built by analogy with a form of Mn₂WAl, in space group Fm-3m, lies 11 meV per atom above the crystal.", "DFT often gives a metal weak moments that the real one lacks, so this one's may not be real."]}, "run_times": {"relaxation_and_ground_state": ["The learned potential PET-OMat, first guess at the structure, which DFT may not use (8 atoms): 7 s on 4 vCPUs (Intel Xeon).", "r²SCAN single point, 4 runs (8 atoms): from 11 s (384 k-points, light settings) to 28 s (384 k-points, spin-polarised, light settings) on 4 vCPUs (AMD EPYC), summing to 74 s.", "r²SCAN single point, 4 runs (spin-polarised): from 16 s (8 atoms, 800 k-points) to 36 s (16 atoms, 192 k-points, light settings) on 16 vCPUs (AMD EPYC), summing to 1.7 min.", "r²SCAN relaxation, 3 runs (spin-polarised): from 16 s (8 atoms, 320 k-points, 6 steps) to 2.4 min (16 atoms, 160 k-points, 9 steps) on 16 vCPUs (AMD EPYC), summing to 4.6 min.", "r²SCAN single point, 5 runs (spin-polarised, light settings): from 47 s to 2.9 min (both of those: 16 atoms, 192 k-points) on 16 vCPUs (AMD EPYC), summing to 8.5 min.", "r²SCAN single point with band energies (8 atoms, 800 k-points, bands at 301 k-points, spin-polarised): 25 s on 16 vCPUs (AMD EPYC).", "r²SCAN single point with density of states (8 atoms, 216 k-points, 1,728-point k-mesh for the density of states, spin-polarised): 14 s on 16 vCPUs (AMD EPYC).", "r²SCAN+SOC single point with density of states (8 atoms, 216 k-points, 1,728-point k-mesh for the density of states): 44 s on 16 vCPUs (AMD EPYC).", "Together these used 4.4 vCPU-hours."]}}